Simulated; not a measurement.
{"formula": "ScPd6In8", "space_group": "R-3", "property": "relaxed structure and formation energy", "method": {"name": "r²SCAN", "program": "dft", "known_error": "On alloys and other crystals with few anions or none in our tests, it missed measured formation enthalpies by 0.05 eV per atom and volumes by 1.5% on average. Its competing phases and elements may have used any of our builds. Put on one zero, their energies agreed within 0.13 meV per atom in nine of ten, but about one magnetic run in fifty ended in another state."}, "notes": ["A learned potential took the relaxation's first steps, and DFT finished it. No distortion of lower symmetry was looked for, except any that an order of spins or orbitals brings, so the crystal may be unstable against one.", "The hull is built from a list of measured and predicted phases of these elements, in the same method. Most of those were relaxed by a learned potential and then loosely by DFT, which in a few left the potential's cell as it was.", "In our tests the cohesive energies of 22 transition metals missed by 0.4 eV per atom on average, and a compound carries its elements' errors in proportion.", "The states at the Fermi level are averaged over about 0.1 eV.", "A label such as In1 counts that element's sites, in the structure's order.", "The formation energy is relative to hcp Sc (ferromagnetic in r²SCAN, unlike the real metal; the moments lower that metal by about 40 meV per Sc atom), fcc Pd (ferromagnetic in r²SCAN, unlike the real metal; the moments lower that metal by about 10 meV per Pd atom) and tetragonal In.", "Our list of phases has no other structure of this formula, so none was compared."], "values": {"formation_energy_eV_per_atom": -0.615, "energy_above_hull_meV_per_atom": 5, "cohesive_energy_eV_per_atom": 3.8, "band_gap_eV": 0.0, "states_at_fermi_level_per_eV_per_atom": 0.27, "unenhanced_sommerfeld_coefficient_mJ_per_K2_per_mol_of_atoms": 0.64, "density_g_per_cm3": 8.87, "volume_Å3_per_atom": 19.99, "magnetic_order": "none", "dimensions_of_bonding": 3, "is_polar": false, "nearest_neighbours_Å": {"Pd–In": 2.74, "Sc–Pd": 2.75}, "neighbours": {"Sc": "6 Pd at 2.75 Å and 6 In at 3.24 Å", "Pd": "7 In at 2.74 to 2.94 Å, 1 Sc at 2.75 Å and 3 Pd (2 at 3.10 and 1 at 3.12 Å)", "In1": "6 Pd (3 at 2.76 and 3 at 2.77 Å) and 6 In (3 at 3.31 and 3 at 3.32 Å)", "In2": "5 Pd at 2.74 to 2.94 Å, 5 In at 3.06 to 3.32 Å and 1 Sc at 3.24 Å"}, "lowest_mixture_of_other_formulas": [{"formula": "Pd2In3", "space_group": "P-3m1", "share_of_atoms": 0.733, "formation_energy_eV_per_atom": -0.556, "structure_is_from": "the Materials Project"}, {"formula": "ScPd2In", "space_group": "Fm-3m", "share_of_atoms": 0.16, "formation_energy_eV_per_atom": -0.882, "structure_is_from": "the Materials Project"}, {"formula": "ScPdIn2", "space_group": "I4mm", "share_of_atoms": 0.107, "formation_energy_eV_per_atom": -0.673, "structure_is_by_analogy": true}], "energy_above_that_mixture_meV_per_atom": 5}, "structure": {"cell": {"a": 7.914, "c": 16.581}, "sites": [["Sc", "3a", 0, 0, 0], ["Pd", "18f", 0.0001, 0.3324, 0.9506], ["In", "6c", 0, 0, 0.3328], ["In", "18f", 0.0028, 0.327, 0.1187]], "relaxed_in": "r²SCAN", "before_relaxation": {"source": "a calculated one from the Alexandria database", "space_group": "R-3", "cell": {"a": 7.996, "c": 16.715}, "sites": [["Sc", "3a", 0, 0, 0], ["Pd", "18f", 0.0001, 0.3321, 0.9507], ["In", "6c", 0, 0, 0.3324], ["In", "18f", 0.0035, 0.3258, 0.1185]]}}, "notes_on_the_results": {"notes": ["The relaxed crystal is itself among the listed phases, one from Alexandria.", "No lower state came from starting with parallel spins."]}, "run_times": {"relaxation_and_ground_state": ["The learned potential PET-MAD, first guess at the structure, which DFT may not use (15 atoms): 11 s on 4 vCPUs (AMD EPYC).", "r²SCAN single point (15 atoms, 50 k-points, spin-polarised): 8 s on 16 vCPUs (AMD EPYC).", "r²SCAN single point, 4 runs (15 atoms): from 11 s (5×5×5 k-mesh, light settings) to 34 s (5×5×5 k-mesh, spin-polarised, light settings) on 4 vCPUs (Intel Xeon), summing to 95 s.", "r²SCAN relaxation (15 atoms, 162 k-points, 4 steps): 10 s on 16 vCPUs (AMD EPYC).", "r²SCAN single point with band energies (15 atoms, 162 k-points, bands at 145 k-points): 95 s on 4 vCPUs (Intel Xeon Platinum 8259CL).", "Together these used 18 vCPU-minutes."]}}